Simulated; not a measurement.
{"formula": "Ba3Fe2HfO8", "space_group": "P-3m1", "property": "altermagnetism and spin splitting", "method": {"name": "r²SCAN+U (U = 2.5 eV on Fe)", "program": "dft", "known_error": "Its classing of a given order agreed with a second analysis for all 137 antiferromagnets in our tests, so it is as sure as the calculated order and structure."}, "notes": ["The values leave out spin–orbit coupling.", "The remaining notes are on the crystal's structure and ground state.", "In our tests on oxides, the gap in r²SCAN with a U missed measured ones by 0.5 eV on average, and was about as often too wide as too narrow.", "r²SCAN+U can choose the wrong magnetic order, or give one to a crystal that really has none."], "values": {"is_altermagnet": false, "largest_spin_moment_within_a_sphere_μB": 3.63}, "structure": {"cell": {"a": 5.867, "c": 7.476}, "sites": [["Ba", "1a", 0, 0, 0], ["Ba", "2d", "1/3", "2/3", 0.3405], ["Fe", "2d", "1/3", "2/3", 0.7778], ["Hf", "1b", 0, 0, 0.5], ["O", "2d", "1/3", "2/3", 0.0169], ["O", "6i", 0.1636, 0.8364, 0.6676]], "relaxed_in": "r²SCAN+U (U = 2.5 eV on Fe)", "starting_structure": "a calculated one from the Alexandria database"}, "ground_state": {"method": "r²SCAN+U", "program": "dft", "energy_above_hull_meV_per_atom": 65, "magnetic_order": "antiferromagnetic"}, "notes_on_the_results": {"notes": ["In the calculated order, spins are opposed in all of the Fe–Fe pairs at 4.74 Å and in all at 5.36 Å. The real crystal's pattern can be another.", "It isn't an altermagnet, since an inversion takes one spin's atoms to the other's, which makes the two spins' bands the same at every k-point. None of the orders that were searched is one."]}}